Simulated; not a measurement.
{"formula": "BaYCuSe3", "space_group": "Cmcm", "property": "surface energy and band edges", "of": {"face": "(0 1 1)", "termination": "Cu, with Se at 0.73 Å beneath it as cut"}, "method": {"name": "r²SCAN+rVV10 on a slab, with HSE06 for the band edges that are marked so", "program": "dft", "known_error": "In our tests on ten faces, ionisation energies were on average 0.4 eV off in HSE06 and 0.8 in r²SCAN, and up to 1.1 and 1.7 too low (MgO), and seven faces' affinities 0.3 and 0.4 eV off on average, and up to 0.9 and 1.2; the surface energy is untested."}, "notes": ["The band edges are the crystal's own, and leave out the face's states in the gap.", "The cut isn't flat, but goes round some atoms.", "The cut breaks 8.3 Ba–Se (3.32 to 3.65 Å), 2.8 Cu–Se (2.45 Å) and 2.8 Y–Se (2.81 Å) bonds per nm², for the two new faces together.", "The slab is bare and stoichiometric. A learned potential (PET-OMat) chose its cut and starting positions, from which r²SCAN+rVV10 relaxed it, with its middle held. A reconstruction may have been missed.", "The remaining notes are on the crystal's structure and ground state.", "r²SCAN+rVV10 puts Cu's and Ag's filled d levels too high, so such a compound's gap is typically 0.6 to 1.1 eV too narrow, and can close."], "structure": {"cell": {"a": 4.147, "b": 13.908, "c": 10.593}, "sites": [["Ba", "4c", 0, 0.2538, 0.25], ["Y", "4a", 0, 0, 0], ["Cu", "4c", 0, 0.533, 0.25], ["Se", "4c", 0, 0.9321, 0.25], ["Se", "8f", 0, 0.3649, 0.5617]], "relaxed_in": "r²SCAN+rVV10", "starting_structure": "a calculated one from the Materials Project", "slab": {"atoms": 60, "thickness_A": 21.1, "surface_cell": {"a": 4.15, "b": 17.48, "gamma": 90.0}}}, "values": {"surface_energy_J_per_m2": 0.65, "ionisation_energy_eV": 5.27, "electron_affinity_eV": 4.08, "ionisation_energy_hse06_eV": 5.72, "electron_affinity_hse06_eV": 3.95, "gap_at_face_eV": 0.71, "filled_surface_states_above_valence_top_eV": 0.48, "tensile_surface_stress_averaged_over_directions_N_per_m": 0.9, "outer_atoms_move_out_from_slab_middle_A": {"Cu": -0.43}}, "ground_state": {"method": "r²SCAN+rVV10", "program": "dft", "energy_above_hull_meV_per_atom": 0, "magnetic_order": "none"}, "run_times": {"this_property": ["The learned potential PET-OMat, first guess at the structure, which DFT may not use (12 atoms): 10 s on 4 vCPUs (AMD EPYC).", "The learned potential PET-OMat, screening and relaxations of candidate slabs, 3 runs (at most 128 atoms): from 36 s (1 face) to 2.9 min (13 faces) on 16 vCPUs, summing to 4.4 min.", "r²SCAN+rVV10 relaxation in a fixed cell, 8 runs (cell with vacuum): from 95 s (24 atoms, 8 k-points, 4 steps) to 26 min (72 atoms, 4 k-points, 6 steps) on 16 vCPUs, summing to 90 min.", "r²SCAN+rVV10 single point, 12 runs: from 29 s (24 atoms, 24 k-points) to 6.3 min (60 atoms, 14 k-points, cell with vacuum) on 16 vCPUs, summing to 31 min.", "r²SCAN+rVV10 single point, 5 runs: from 24 s (12 atoms, 48 k-points) to 2.2 min (24 atoms, 8 k-points, cell with vacuum) on 4 vCPUs, summing to 5.0 min.", "r²SCAN+rVV10 single point with band energies, 4 runs (cell with vacuum): from 2.9 min (36 atoms, 21 k-points, bands at 21 k-points) to 26 min (72 atoms, 6 k-points, bands at 12 k-points) on 16 vCPUs (AMD EPYC), summing to 66 min.", "r²SCAN+rVV10 single point with band energies, 2 runs (12 atoms, bands at 1 k-point): 21 s (24 k-points) and 37 s (81 k-points) on 4 vCPUs (AMD EPYC).", "HSE06 single point with band energies (12 atoms, 81 k-points, bands at 2 k-points): 3.4 min on 16 vCPUs (AMD EPYC).", "HSE06 single point, 2 runs (48 atoms, 4 k-points, cell with vacuum): 30 min to 2.1 h each on 32 vCPUs (AMD EPYC).", "HSE06 single point, 2 runs (cell with vacuum): 14 min (24 atoms, 8 k-points) and 64 min (36 atoms, 4 k-points) on 16 vCPUs (AMD EPYC).", "Together these used 156 vCPU-hours.", "These runs were for 4 cuts of its faces together."]}}